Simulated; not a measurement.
{"formula": "ZrAuZn11", "space_group": "C2/m", "property": "plasma frequency and Fermi velocity", "method": {"name": "r²SCAN", "program": "The DFT code and BoltzTraP2 26.3.1", "known_error": "In our tests on 28 metals, its plasma frequencies missed the measured ones by 13% in the median and were mostly too high, most of all in the magnets Fe and FeSn, at 1.7 and 2.6 times the measured."}, "notes": ["BoltzTraP2 interpolated the bands from 2390 irreducible k-points. The sums over the Fermi surface are at 300 K, without spin–orbit coupling. The plasma frequency is Drude's, unscreened. All electrons are taken to have one mean free path λ, which isn't calculated. Correlations that make electrons heavier are left out."], "values": {"plasma_frequency_eV": 4.95, "rms_fermi_velocity_1e5_m_per_s": 8.16, "resistivity_times_mean_free_path_1e-16_ohm_m2": 17.7, "lowest_plasma_frequency_eV": 4.12, "highest_plasma_frequency_eV": 6.11, "resistivity_times_mean_free_path_along_best_axis_1e-16_ohm_m2": 11.8, "resistivity_times_mean_free_path_along_worst_axis_1e-16_ohm_m2": 25.4}, "structure": {"cell": {"a": 5.17, "b": 12.232, "c": 6.672, "beta": 112.65}, "sites": [["Zr", "2a", 0, 0, 0], ["Au", "2c", 0, 0, 0.5], ["Zn", "2d", 0, 0.5, 0.5], ["Zn", "4e", 0.25, 0.25, 0], ["Zn", "8j", 0.0946, 0.3931, 0.2082], ["Zn", "8j", 0.1806, 0.1777, 0.3489]], "relaxed_in": "r²SCAN", "starting_structure": "a calculated one from the Alexandria database"}, "ground_state": {"method": "r²SCAN", "program": "dft", "energy_above_hull_meV_per_atom": 19, "magnetic_order": "none"}, "notes_on_the_results": {"notes": ["The plasma frequency is 6.11 eV at 5° from a, 4.39 at 5° from the normal to the ab plane and 4.12 along b, with a root mean square of 4.95. On their own k-mesh, these sums have 0.21 states per eV and atom at the Fermi level.", "The resistivity times λ is 11.8 × 10⁻¹⁶ Ω m² at 4° from a, 22.0 at 4° from the normal to the ab plane and 25.4 along b, with a harmonic mean of 17.7."]}, "run_times": {"this_property": ["r²SCAN single point with band energies, 8 runs (13 atoms, 240 k-points): from 14 s (bands at 124 k-points) to 35 s (bands at 1,195 k-points) on 16 vCPUs (AMD EPYC), summing to 3.5 min.", "BoltzTraP2, band interpolation and Boltzmann transport, 4 runs (13 atoms): from 7 s (5 bands, 124 irreducible k-points) to 39 s (6 bands, 2,390 irreducible k-points) on 4 vCPUs (AMD EPYC), summing to 64 s.", "Together these used 60 vCPU-minutes."]}}